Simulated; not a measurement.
{"formula": "Y3GaS6", "space_group": "Cmc2_1", "property": "point defect", "of": {"defect": "Ga vacancy"}, "method": {"name": "HSE06 supercell at one k-point, with the atoms held where r²SCAN left them after a search in PBEsol, and corrected for its size", "program": "VASP 6.6.1, with our DFT code for the band gap and the permittivities, and pydefect 0.10.1 for the correction", "known_error": "This sort of defect wasn't checked systematically, but donors' levels deeper than 0.1 eV were 0.3 eV from measured ones on average, and anion vacancies' 0.5 eV."}, "notes": ["Charges from +3 to −3 were calculated, in a supercell of 60 atoms whose images lie 10.7 Å apart. There, at one mean-value k-point, away from Γ, VASP relaxed 46 defect structures with PBEsol, and then, with r²SCAN, the best at each charge that the defect held. A relaxation stops, often at its first step in the second functional, once it is predicted to gain under 4 meV more in the first or 8 meV in the second, and that gain is counted. One that runs out of steps may have up to 50 meV left. The size correction (after Kumagai and Oba) uses a static permittivity of 12.3 to 13.3 by axis.", "At a charge of −1 or above, the vacancy's holes can bond the anions around it in many ways. So further starting structures brought those anions together, or moved one towards the empty site. The most promising new structures, if any, were also relaxed in r²SCAN, and count where it finds them clearly lower. A still lower one isn't ruled out.", "The remaining notes are on the crystal's structure and ground state.", "The gap in r²SCAN is typically 20 to 30% too narrow, by our tests."], "caution": "Some of these results are doubtful; see the notes after them.", "values": {"host_band_gap_eV": 3.1, "stable_charges": [3, 1, -1, -3], "transition_levels": [{"charges": "+3/+1", "above_valence_band_eV": 0.51, "below_conduction_band_eV": 2.59}, {"charges": "+1/-1", "above_valence_band_eV": 1.31, "below_conduction_band_eV": 1.79}, {"charges": "-1/-3", "above_valence_band_eV": 1.64, "below_conduction_band_eV": 1.45}]}, "structure": {"cell": {"a": 10.694, "b": 13.287, "c": 6.451}, "sites": [["Y", "4a", 0, 0.0984, 0], ["Y", "8b", 0.185, 0.4002, 0.0875], ["Ga", "4a", 0, 0.2996, 0.6251], ["S", "4a", 0, 0.2832, 0.2758], ["S", "4a", 0, 0.459, 0.7691], ["S", "8b", 0.1626, 0.03, 0.2928], ["S", "8b", 0.1647, 0.2331, 0.8025]], "relaxed_in": "r²SCAN", "starting_structure": "a calculated one from the Materials Project"}, "ground_state": {"method": "r²SCAN", "program": "our DFT code", "energy_above_hull_meV_per_atom": 0, "magnetic_order": "none"}, "notes_on_the_results": {"notes": ["VASP then ran HSE06 on eight of the defect's structures and on the perfect cell, with the atoms held. Those are the states that were stable in r²SCAN or might become so, and the hybrid hasn't tested any other charge. The valence-band top is the perfect cell's highest level, moved by r²SCAN's step from its k-point to the true top, and the gap of 3.1 eV is HSE06's by our DFT code.", "As the Fermi level rises through the gap, the defect's charge goes from +3 to +1, then −1, then −3. (+3/+1) lies 0.51 eV above the valence-band top and 2.59 eV below the conduction-band bottom. It takes more than one electron at once (negative U), and there the charge +2 lies 0.22 eV higher. (+1/−1) lies 1.31 eV above the valence-band top and 1.79 eV below the conduction-band bottom. It takes more than one electron at once (negative U), and there the charge 0 lies 0.47 eV higher. (−1/−3) lies 1.64 eV above the valence-band top and 1.45 eV below the conduction-band bottom. It takes more than one electron at once (negative U), and there the charge −2 lies 0.41 eV higher.", "Counting from the valence-band top, the study from r²SCAN's energies, in the same gap, has (+3/+1) at 0.45 eV; (+1/−1) at 1.28 eV; (−1/−3) at 1.54 eV.", "At a charge of −3, its 4 nearest S (at first 2.26 to 2.31 Å away) move about 0.2 Å outwards. At a charge of −1, its 4 nearest S (at first 2.26 to 2.31 Å away) move by up to 0.4 Å outwards and 0.6 Å inwards, and two S have formed a bond of 2.10 Å. At a charge of +1, one S atom nearby moves 2.4 Å, into the empty site, and then has 2 S at 2.08 Å. At a charge of +3, one S atom nearby moves 2.5 Å, into the empty site, and then has 3 S at 2.05 to 2.10 Å.", "At a charge of +3 it has in effect become S on Ga's site beside a vacancy of S. No barrier to that change was calculated, so a plain vacancy may persist, with other levels. Only the nearest neighbours are listed, so longer bonds may be left out.", "HSE06 often makes so wide a gap too narrow, by a few tenths of an eV or, in the widest, by over 2 eV, so levels may lie further from one edge or both than is given, and one just inside the true gap may be missed."]}, "run_times": {"this_property": ["Our DFT code, r²SCAN single point (20 atoms, 24 k-points): 18 s on 4 vCPUs (AMD EPYC).", "Our DFT code, HSE06 single point with band energies (20 atoms, 36 k-points, bands at 3 k-points): 2.4 min on 32 vCPUs (AMD EPYC).", "Our DFT code, r²SCAN single point with band energies (20 atoms, 54 k-points, bands at 4 k-points): 39 s on 4 vCPUs (AMD EPYC).", "Our DFT code, r²SCAN DFPT Γ-point phonons, permittivity and Born charges with their ground state (20 atoms, 48 k-points, further k-points of its own for the field's response): 91 s on 16 vCPUs (AMD EPYC).", "pydefect, finite-size charge corrections, 66 runs: 1 to 4 s each on 4 vCPUs, summing to 2.4 min.", "Its runs, timed or not, include those on the perfect crystal, and the semilocal search for the defect's structures."]}}